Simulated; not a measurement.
{"formula": "LaZnGaAl2", "space_group": "I-4m2", "property": "relaxed structure and formation energy", "method": {"name": "r²SCAN", "program": "dft", "known_error": "On alloys and other crystals with few anions or none in our tests, it missed measured formation enthalpies by 0.05 eV per atom and volumes by 1.5% on average. Its competing phases and elements may have used any of our builds. Put on one zero, their energies agreed within 0.13 meV per atom in nine of ten, but about one magnetic run in fifty ended in another state."}, "notes": ["A learned potential took the relaxation's first steps, and DFT finished it. No distortion of lower symmetry was looked for, except any that an order of spins or orbitals brings, so the crystal may be unstable against one.", "The hull is built from a list of measured and predicted phases of these elements, in the same method. Most of those were relaxed by a learned potential and then loosely by DFT, which in a few left the potential's cell as it was.", "The states at the Fermi level are averaged over about 0.1 eV.", "Our list of phases has no other structure of this formula, so none was compared."], "structure": {"cell": {"a": 4.392, "c": 10.587}, "sites": [["La", "2a", 0, 0, 0], ["Zn", "2c", 0, 0.5, 0.25], ["Ga", "2d", 0, 0.5, 0.75], ["Al", "4e", 0, 0, 0.379]], "relaxed_in": "r²SCAN", "before_relaxation": {"source": "a calculated one from the Open Quantum Materials Database", "space_group": "I-4m2", "cell": {"a": 4.402, "c": 10.628}, "sites": [["La", "2a", 0, 0, 0], ["Zn", "2c", 0, 0.5, 0.25], ["Ga", "2d", 0, 0.5, 0.75], ["Al", "4e", 0, 0, 0.3801]]}}, "values": {"formation_energy_eV_per_atom": -0.48, "energy_above_hull_meV_per_atom": 49, "cohesive_energy_eV_per_atom": 3.56, "band_gap_eV": 0.0, "states_at_fermi_level_per_eV_per_atom": 0.22, "unenhanced_sommerfeld_coefficient_mJ_per_K2_per_mol_of_atoms": 0.52, "density_g_per_cm3": 5.33, "volume_Å3_per_atom": 20.42, "magnetic_order": "none", "dimensions_of_bonding": 3, "is_polar": false, "nearest_neighbours_Å": {"Al–Al": 2.56, "Ga–Al": 2.59, "Zn–Al": 2.59, "La–Al": 3.36}, "neighbours": {"La": "8 Al at 3.36 Å, 4 Zn at 3.44 Å and 4 Ga at 3.44 Å", "Zn": "4 Al at 2.59 Å, 4 Ga at 3.11 Å and 4 La at 3.44 Å [distorted cuboctahedron]", "Ga": "4 Al at 2.59 Å, 4 Zn at 3.11 Å and 4 La at 3.44 Å [distorted cuboctahedron]", "Al": "1 Al at 2.56 Å, 2 Zn at 2.59 Å, 2 Ga at 2.59 Å and 4 La at 3.36 Å"}, "lowest_mixture_of_other_formulas": [{"formula": "LaGa2Al2", "space_group": "I4/mmm", "share_of_atoms": 0.5, "formation_energy_eV_per_atom": -0.551, "structure_is_from": "the Materials Project"}, {"formula": "LaZn2Al2", "space_group": "I4/mmm", "share_of_atoms": 0.5, "formation_energy_eV_per_atom": -0.507, "structure_is_from": "the Materials Project"}], "energy_above_that_mixture_meV_per_atom": 49}, "notes_on_the_results": {"notes": ["The formation energy is relative to double hcp La, hcp Zn, α-Ga and fcc Al.", "No lower state came from starting with parallel spins.", "Its electrons could fill whole bands, but these overlap the next by at least 1.16 eV."]}, "run_times": {"relaxation_and_ground_state": ["The learned potential PET-MAD, first guess at the structure, which DFT may not use (5 atoms): 11 s on 4 vCPUs (Intel Xeon).", "r²SCAN single point, 5 runs (5 atoms): from 6 s (128 k-points, spin-polarised) to 11 s (400 k-points, spin-polarised, light settings) on 4 vCPUs (AMD EPYC), summing to 42 s.", "r²SCAN relaxation (5 atoms, 400 k-points, 5 steps): 15 s on 4 vCPUs (AMD EPYC).", "r²SCAN single point with band energies (5 atoms, 512 k-points, bands at 199 k-points): 16 s on 4 vCPUs (AMD EPYC).", "Together these used 5.6 vCPU-minutes."]}}